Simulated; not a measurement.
{"formula": "Sr4F9", "space_group": "I4/mmm", "property": "magnetocrystalline anisotropy and orbital moments", "method": {"name": "r²SCAN with spin–orbit coupling, by second variation with a local stand-in for r²SCAN's exchange–correlation kernel in the spins' response", "program": "dft", "known_error": "Our tests hardly cover such a crystal, and so don't give its error."}, "notes": ["These values belong to the calculated collinear order, which may well not be the real one, and another order would have others.", "Orbital moments are means over a site's atoms, within atomic spheres, in second variation, and positive where parallel to the atom's spin.", "The finest k-mesh has 384 points, with 213 empty bands and a smearing of 0.05 eV.", "The anisotropy is for 0 K, and includes the dipolar energy. We haven't tested the orbital moments against measurements.", "An element's sites are numbered as they come in the structure.", "The remaining notes are on the crystal's structure and ground state.", "Where the moments lie on non-metals, the gap in r²SCAN can be far narrower than a hybrid functional's.", "r²SCAN can choose the wrong magnetic order, or give one to a crystal that really has none."], "caution": "Some of these results are doubtful; see the notes after them.", "structure": {"cell": {"a": 5.844, "c": 11.56}, "sites": [["Sr", "4c", 0, 0.5, 0], ["Sr", "4e", 0, 0, 0.2415], ["F", "2a", 0, 0, 0], ["F", "16m", 0.2417, 0.2417, 0.3731]], "relaxed_in": "r²SCAN", "starting_structure": "a calculated one, made by putting other elements into a structure from the Materials Project or the Crystallography Open Database and relaxing it with the learned potential PET-OMat"}, "values": {"anisotropy_constant_MJ_per_m3": 0.047, "anisotropy_energy_meV_per_magnetic_atom": 0.058, "easy_axis": "[1 −1 0]", "hard_axis": "[110]", "direction_is_clear_of_the_known_error": null, "spin_magnetisation_T": 0.06, "orbital_moments_μB": {"spins along [1 −1 0]": {"F1": 0.001}, "spins along c": {"F1": 0.013}}}, "ground_state": {"method": "r²SCAN", "program": "dft", "energy_above_hull_meV_per_atom": 40, "magnetic_order": "ferromagnetic", "kind_of_order_is_decided_in_this_method": false}, "notes_on_the_results": {"notes": ["These values may be far off, even in sign, since it is an insulator in which F's moment isn't that of a d shell.", "Spin–orbit coupling is added to the collinear state by second variation. In r²SCAN the spin moments within atomic spheres are F1 0.58; F2 0.10 and 0.01 μB. Without spin–orbit coupling, and on a rough k-mesh, the gap is about 0.2 eV.", "The easiest direction comes out as [1 −1 0]. Spins along c cost 0.058 meV per magnetic atom more, and along [110], the hardest, 0.083. The barrier between the first two is K = 0.047 MJ/m³. In our tests on insulators semilocal functionals have missed by as much as this K, so which direction is easiest is in some doubt. The order has less symmetry than the crystal, and these directions are for one of its domains.", "In meV per magnetic atom, the energy along c less that along [1 −1 0] is made of +0.057 from spin–orbit coupling in second variation and +0.001 from the dipolar fields of every atom's moment, an anion's too (without a sample's shape). Half the change in each element's spin–orbit energy is Sr +0.001, F +0.058. That splits what two elements cause together equally between them, and would add up to the first part if second order were exact.", "The anisotropy field 2|K|/M would be 2.00 T and the hardness 4.11, but no field, magnetic hardness or energy product is given as a value where μ₀M is under 0.2 T.", "The remaining notes are on the crystal's structure and ground state.", "A distortion to a lower symmetry strains the crystal by up to 1.7% and shifts atoms by up to 0.06 Å, which is averaged out in the structure that is given."]}, "run_times": {"this_property": ["r²SCAN single point with force-theorem magnetic anisotropy, 2 runs (26 atoms, 48 k-points, spin-polarised): 65 s and 3.7 min (384-point k-mesh for the non-self-consistent bands) on 16 vCPUs (AMD EPYC).", "pymatgen, Ewald sums of magnetic dipoles: 2 s on 4 vCPUs (AMD EPYC).", "Together these used 76 vCPU-minutes."]}}